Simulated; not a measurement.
{"material": "amorphous SiO₂/largely crystalline HfO₂ with an oxide layer of 75% Zr and 25% Pr", "family": "dipole layers between amorphous silica and largely crystalline hafnia", "design": {"dopant": "Pr", "codopant": "Zr", "share": 75}, "added_cations_1e14_per_cm2": {"Pr": 1.81, "Zr": 5.44}, "method": "Learned potentials made this structure. NEP89 quenched the two films, and PET-MAD relaxed them, and then, with every mass set to 25 u, melted the middle of the stack at 5000 K, held it at 3200 K for 4.5 ps, cooled it to 1400 K in 9 ps and then to 100 K, and relaxed it. r²SCAN in our DFT code at 500 eV (PAW, Γ point, dipole correction) then relaxed it for up to 12 steps, towards 0.12 eV/Å. Atoms tagged 0 stayed where the potentials put them, and those tagged 2 moved as one body. The undoped stacks' and crystalline oxides' values were calculated beforehand in our DFT code, with the same PAW files. A threshold shift is the vacuum step of a blank, which is the same stack with a layer of HfO₂, less this stack's. The learned potential is poor for open 4f shells, so it melted La in place of Pr, and only the DFT relaxation tells the two apart. There Pr is trivalent, with its 4f electrons held in the core, so their levels are left out of the gap.", "check_against_measurements": "This method missed its check: for six elements, differences between mean shifts were 0.32 V off, where 0.25 was allowed and predicting no change gives 0.44. That supports a large change's direction, and not its size. The other quantities are unchecked. No measured shift was compared for Pr. No measured shift was compared for Zr.", "limits": "There is no silicon channel, gate metal or fixed charge, and the layer was put at the interface by hand. The potentials have no explicit long-range electrostatics. PET-MAD's energies favour large dipoles more than r²SCAN's do, so it probably exaggerates differences between layers. The slab's free faces can set its gap. The melt's height is fixed by an assumed volume for each oxide, which the added thickness mostly repeats.", "note": "This is one small glass. Its step scatters from glass to glass by 0.6 to 1.2 V, depending on the layer, so only the mean of many is a prediction. A state's shares are as our DFT code divides it among the atoms, and another division would give other shares.", "caution": "Some of these results are doubtful; see the notes after them.", "zero_of_the_shifts": "The blank only adds HfO₂ to HfO₂, which should shift nothing, yet its vacuum step lies 0.26 ± 0.05 V from that of the stack with no layer, for an unknown cause. So the zero of these shifts is unsure by about that much, and those from the blank were mostly more negative than the measured ones.", "threshold_shift_of_all_cells_V": {"mean": -0.261, "standard_error": 0.068, "cells": 128, "mean_from_the_stack_with_no_layer": 0.004}, "r2SCAN": {"vacuum_step_hafnia_less_silica_eV": -1.394, "slab_gap_eV": 4.145, "highest_filled_state_shares": {"O": 0.95, "Si": 0.0, "Hf": 0.01, "Zr": 0.04, "Pr": 0.0}, "lowest_empty_state_shares": {"O": 0.4, "Si": 0.0, "Hf": 0.56, "Zr": 0.03, "Pr": 0.01}, "threshold_shift_V": 0.303, "largest_force_left_eV_per_angstrom": 0.088, "dopants": {"Pr": {"effective_coordination_number": 4.91, "oxygen_bond_angstrom": 2.375, "share_of_its_oxygens_on_Si": 0.1, "share_of_its_oxygens_on_Hf": 0.7}, "Zr": {"effective_coordination_number": 5.25, "oxygen_bond_angstrom": 2.077, "share_of_its_oxygens_on_Si": 0.04, "share_of_its_oxygens_on_Hf": 0.79}}, "Si_O_Si_bridges": 47, "oxygens_on_one_Si": 2, "O_O_bonds": 0}, "structure_from_the_learned_potentials": {"cell_angstrom": [10.5, 10.5, 30.0], "elements": "O O O Si O O Si Si O O O O O O Si O O Si Si O O O Si O O Si Si Si Si O O O Si Si O O O O O O O O O Si O Si O O O O O O Si Si Si O Si O Si O Si O O Si O Si Si O O O O O O O Hf Hf O O O Hf O O O Hf O Hf Hf O O O O Hf O Hf O O Hf O Hf O Hf O O Hf O Hf O O O O O O Hf O O O O Hf Hf Hf O O O O O Hf O Hf O O O Hf Hf Hf O O Hf O Hf O O O O O O O Zr Zr O Zr O O O O Pr Zr O O Zr O O O O O Pr Zr O", "tags": "01010100010011000111100111110000001010000111001100110011100000001111001121211112211112222111111121111222212212222111221122211112121121122122112111111111111111111111111", "positions_angstrom": [[1.491, 1.993, 9.09], [2.783, 4.093, 10.644], [9.067, 2.102, 5.585], [4.604, 9.187, 12.028], [9.126, 8.83, 7.742], [2.734, 5.616, 12.635], [10.117, 4.784, 8.466], [3.852, 3.66, 6.754], [1.049, 8.034, 7.809], [4.718, 8.772, 10.468], [8.272, 7.332, 5.742], [5.706, 0.946, 8.312], [7.302, 2.11, 10.053], [0.329, 10.12, 9.316], [5.2, 6.271, 7.368], [8.322, 10.027, 5.547], [3.523, 3.583, 8.314], [0.67, 0.978, 10.095], [3.352, 4.141, 12.188], [0.293, 4.156, 12.661], [8.881, 8.802, 11.923], [2.605, 4.09, 5.841], [10.39, 8.672, 8.745], [1.59, 0.654, 11.414], [9.186, 6.174, 11.933], [8.37, 2.072, 11.269], [7.637, 9.779, 11.594], [9.676, 4.632, 11.652], [1.323, 4.971, 6.216], [8.034, 4.657, 5.938], [4.728, 7.453, 6.362], [4.507, 6.543, 8.816], [7.152, 0.854, 9.063], [3.943, 8.838, 6.658], [2.618, 7.286, 10.404], [4.949, 4.838, 6.664], [10.103, 4.637, 10.059], [9.481, 3.463, 7.762], [6.614, 1.457, 5.866], [8.233, 0.871, 7.844], [0.058, 4.29, 5.476], [7.391, 10.022, 10.005], [4.862, 4.021, 12.708], [3.817, 7.858, 9.467], [1.112, 4.947, 7.844], [1.286, 8.006, 6.196], [9.809, 1.628, 10.677], [3.717, 1.773, 10.399], [4.82, 10.1, 6.231], [6.773, 6.34, 7.629], [8.421, 3.563, 11.857], [10.126, 7.68, 9.973], [9.26, 3.594, 6.145], [5.319, 1.043, 6.721], [2.84, 2.879, 9.561], [3.611, 8.074, 12.695], [3.038, 1.3, 11.806], [9.29, 6.03, 7.827], [9.034, 8.709, 6.118], [0.013, 8.662, 5.468], [8.076, 6.075, 6.745], [2.578, 8.879, 5.808], [1.52, 6.485, 5.719], [8.101, 0.973, 6.221], [5.3, 9.273, 14.837], [2.441, 7.104, 12.025], [9.915, 7.571, 11.569], [0.892, 7.602, 12.305], [3.565, 8.89, 8.237], [4.25, 2.17, 6.325], [4.016, 0.157, 12.394], [7.875, 0.794, 12.252], [6.856, 5.409, 23.825], [2.47, 3.824, 20.551], [4.144, 5.646, 23.925], [4.592, 8.977, 20.267], [0.24, 10.374, 20.567], [5.111, 1.566, 14.895], [0.064, 5.868, 18.581], [4.26, 1.743, 23.965], [8.168, 0.294, 23.967], [5.157, 7.082, 20.044], [5.041, 3.531, 20.367], [9.298, 8.892, 20.199], [3.208, 0.744, 17.996], [6.925, 7.336, 23.139], [1.361, 3.602, 22.356], [5.222, 7.359, 24.358], [10.441, 3.526, 23.944], [8.538, 10.33, 18.974], [2.564, 0.916, 20.506], [0.784, 4.039, 17.973], [0.336, 8.845, 18.384], [1.603, 10.471, 18.924], [7.484, 4.099, 20.716], [2.701, 5.906, 18.563], [9.518, 9.116, 23.76], [2.482, 6.655, 20.972], [3.928, 5.375, 20.203], [8.017, 7.521, 19.576], [9.553, 1.737, 19.904], [7.984, 8.094, 24.532], [8.271, 6.219, 21.994], [9.134, 5.146, 23.519], [5.651, 1.993, 22.532], [3.605, 2.299, 19.518], [2.674, 2.153, 22.883], [4.854, 5.433, 22.11], [2.834, 8.796, 19.228], [2.289, 5.059, 23.362], [2.938, 0.035, 24.124], [8.443, 9.05, 22.05], [6.346, 3.915, 22.377], [5.717, 9.041, 18.46], [3.287, 9.408, 21.838], [2.884, 3.344, 17.918], [10.217, 6.806, 24.005], [4.133, 8.973, 23.594], [6.393, 6.965, 18.28], [6.563, 0.224, 14.504], [4.591, 3.693, 24.439], [5.452, 0.054, 24.085], [7.979, 3.333, 23.423], [8.279, 1.31, 21.548], [10.487, 7.322, 20.72], [9.03, 5.576, 20.105], [5.812, 0.183, 20.466], [9.345, 1.838, 23.302], [7.702, 5.354, 18.522], [0.166, 0.388, 23.912], [5.093, 5.141, 18.408], [6.561, 3.708, 18.799], [6.788, 0.153, 22.459], [1.418, 7.258, 19.263], [9.952, 3.7, 19.644], [2.837, 7.386, 23.82], [1.647, 0.257, 22.391], [4.982, 6.878, 16.554], [1.253, 6.864, 22.613], [5.758, 8.807, 22.192], [0.236, 1.995, 21.772], [10.482, 5.098, 21.915], [0.795, 8.832, 22.728], [9.677, 1.029, 15.568], [7.546, 7.702, 16.776], [7.967, 2.191, 18.542], [6.587, 0.347, 18.531], [8.308, 2.371, 16.332], [7.193, 0.439, 16.493], [5.982, 3.826, 14.512], [7.893, 9.106, 14.573], [2.739, 2.632, 12.74], [4.197, 3.882, 15.582], [2.136, 1.569, 15.444], [9.225, 9.481, 16.349], [3.613, 5.331, 16.812], [6.724, 3.662, 16.604], [6.5, 5.75, 14.377], [3.752, 1.91, 16.33], [7.508, 2.431, 14.441], [1.695, 4.907, 16.254], [0.526, 1.657, 18.479], [5.331, 2.003, 18.295], [6.241, 9.334, 12.38], [0.734, 3.05, 14.606], [6.402, 7.603, 15.145], [9.926, 3.578, 16.608]]}, "structure_after_r2SCAN": {"cell_angstrom": [10.5, 10.5, 30.0], "elements": "O O O Si O O Si Si O O O O O O Si O O Si Si O O O Si O O Si Si Si Si O O O Si Si O O O O O O O O O Si O Si O O O O O O Si Si Si O Si O Si O Si O O Si O Si Si O O O O O O O Hf Hf O O O Hf O O O Hf O Hf Hf O O O O Hf O Hf O O Hf O Hf O Hf O O Hf O Hf O O O O O O Hf O O O O Hf Hf Hf O O O O O Hf O Hf O O O Hf Hf Hf O O Hf O Hf O O O O O O O Zr Zr O Zr O O O O Pr Zr O O Zr O O O O O Pr Zr O", "tags": "01010100010011000111100111110000001010000111001100110011100000001111001121211112211112222111111121111222212212222111221122211112121121122122112111111111111111111111111", "positions_angstrom": [[1.491, 1.993, 9.09], [2.707, 4.156, 10.604], [9.067, 2.102, 5.585], [4.616, 9.225, 12.008], [9.126, 8.83, 7.742], [2.652, 5.693, 12.61], [10.117, 4.784, 8.466], [3.852, 3.66, 6.754], [1.049, 8.034, 7.809], [4.696, 8.796, 10.453], [8.272, 7.332, 5.742], [5.706, 0.946, 8.312], [7.32, 2.152, 9.996], [0.342, 10.117, 9.33], [5.2, 6.271, 7.368], [8.322, 10.027, 5.547], [3.523, 3.583, 8.314], [0.68, 0.981, 10.112], [3.317, 4.244, 12.128], [0.294, 4.186, 12.607], [8.894, 8.879, 11.944], [2.605, 4.09, 5.841], [10.39, 8.672, 8.745], [1.646, 0.692, 11.406], [9.191, 6.221, 11.936], [8.36, 2.124, 11.231], [7.608, 9.817, 11.666], [9.674, 4.681, 11.625], [1.323, 4.971, 6.216], [8.034, 4.657, 5.938], [4.728, 7.453, 6.362], [4.507, 6.543, 8.816], [7.152, 0.854, 9.063], [3.943, 8.838, 6.658], [2.597, 7.329, 10.398], [4.949, 4.838, 6.664], [10.119, 4.672, 10.049], [9.481, 3.463, 7.762], [6.614, 1.457, 5.866], [8.233, 0.871, 7.844], [0.058, 4.29, 5.476], [7.384, 10.068, 10.062], [4.855, 4.292, 12.58], [3.816, 7.864, 9.464], [1.112, 4.947, 7.844], [1.286, 8.006, 6.196], [9.803, 1.598, 10.715], [3.74, 1.855, 10.377], [4.82, 10.1, 6.231], [6.773, 6.34, 7.629], [8.411, 3.628, 11.774], [10.097, 7.698, 9.978], [9.26, 3.594, 6.145], [5.319, 1.043, 6.721], [2.812, 2.916, 9.554], [3.57, 8.168, 12.696], [3.085, 1.374, 11.788], [9.29, 6.03, 7.827], [9.034, 8.709, 6.118], [0.013, 8.662, 5.468], [8.076, 6.075, 6.745], [2.578, 8.879, 5.808], [1.52, 6.485, 5.719], [8.101, 0.973, 6.221], [5.308, 9.886, 14.692], [2.408, 7.189, 12.018], [9.896, 7.631, 11.575], [0.87, 7.702, 12.307], [3.565, 8.89, 8.237], [4.25, 2.17, 6.325], [4.107, 0.236, 12.322], [7.757, 0.903, 12.259], [6.734, 6.142, 23.692], [2.35, 4.532, 20.402], [4.022, 6.38, 23.792], [4.478, 9.684, 20.131], [0.134, 11.089, 20.414], [5.1, 2.165, 14.839], [-0.013, 6.533, 18.486], [4.138, 2.477, 23.831], [8.046, 1.028, 23.834], [5.034, 7.789, 19.896], [4.956, 4.253, 20.257], [9.192, 9.587, 20.089], [3.222, 1.408, 18.006], [6.803, 8.07, 23.005], [1.24, 4.336, 22.223], [5.1, 8.092, 24.225], [10.32, 4.26, 23.811], [8.457, 11.012, 18.83], [2.426, 1.636, 20.408], [0.732, 4.703, 17.911], [0.248, 9.545, 18.224], [1.523, 11.183, 18.794], [7.385, 4.831, 20.594], [2.628, 6.638, 18.387], [9.396, 9.85, 23.627], [2.36, 7.341, 20.829], [3.82, 6.083, 20.057], [7.929, 8.24, 19.426], [9.477, 2.439, 19.796], [7.862, 8.828, 24.398], [8.149, 6.952, 21.861], [9.012, 5.879, 23.386], [5.529, 2.726, 22.398], [3.545, 2.981, 19.453], [2.552, 2.886, 22.75], [4.732, 6.167, 21.977], [2.715, 9.502, 19.125], [2.168, 5.792, 23.229], [2.817, 0.769, 23.991], [8.321, 9.783, 21.916], [6.224, 4.648, 22.244], [5.645, 9.744, 18.347], [3.17, 10.118, 21.706], [2.863, 4.015, 17.835], [10.095, 7.539, 23.871], [4.011, 9.706, 23.461], [6.282, 7.664, 18.118], [6.593, 0.865, 14.437], [4.469, 4.427, 24.306], [5.33, 0.787, 23.952], [7.857, 4.067, 23.29], [8.165, 2.031, 21.408], [10.39, 8.042, 20.585], [8.928, 6.291, 19.981], [5.655, 0.93, 20.337], [9.223, 2.571, 23.168], [7.606, 6.067, 18.385], [0.044, 1.122, 23.779], [5.006, 5.82, 18.272], [6.49, 4.42, 18.68], [6.666, 0.887, 22.326], [1.323, 7.949, 19.121], [9.839, 4.401, 19.549], [2.715, 8.12, 23.687], [1.525, 0.99, 22.258], [4.944, 7.519, 16.391], [1.132, 7.597, 22.48], [5.637, 9.541, 22.058], [0.122, 2.716, 21.649], [10.358, 5.828, 21.782], [0.674, 9.566, 22.594], [9.66, 1.702, 15.523], [7.475, 8.355, 16.642], [7.882, 2.875, 18.451], [6.499, 1.05, 18.44], [8.255, 3.028, 16.27], [7.157, 1.081, 16.419], [5.935, 4.388, 14.383], [7.883, 9.732, 14.467], [2.818, 2.719, 12.706], [4.141, 4.491, 15.454], [2.184, 2.039, 15.5], [9.136, 10.113, 16.371], [3.562, 5.956, 16.669], [6.683, 4.313, 16.478], [6.393, 6.323, 14.201], [3.794, 2.544, 16.299], [7.485, 2.99, 14.35], [1.633, 5.481, 16.16], [0.49, 2.409, 18.382], [5.28, 2.722, 18.161], [6.247, 9.182, 12.345], [0.698, 3.465, 14.71], [6.379, 8.218, 14.958], [9.854, 4.237, 16.55]]}, "notes_on_the_results": {"known_limit": "Where our DFT code holds a lanthanide's 4f shell in the core, it uses pslibrary's PAW files with an added f projector. That projector was set by agreement with VASP, so a repeat in VASP isn't wholly independent. "}, "run_times": ["melt and quench of 2 cells with the learned potential PET-MAD, 64 runs (167 atoms): 2,138 to 7,939 s each on 4 vCPUs (AMD EPYC, Intel Xeon).", "r²SCAN relaxation in our DFT code, 128 runs (167 atoms): 136 to 1,283 s each on 16 vCPUs (AMD EPYC, Intel Xeon).", "HSE06 single point in our DFT code, 4 runs (167 atoms): 531 to 1,352 s each on 16 vCPUs (AMD EPYC, Intel Xeon)."]}